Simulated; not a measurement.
{"formula": "Rb2LaInBr6", "space_group": "P2_1/c", "property": "Bader charges", "method": {"name": "r²SCAN+rVV10, with Bader's analysis of the density", "program": "our DFT code", "known_error": "In our tests on over 100 crystals, our DFT code's and VASP's mean charges of an element differed by 0.01 e in the median, and by about 0.3 e at most, in perchlorates, where our DFT code's match a calculation with all the electrons."}, "notes": ["A Bader charge is not an oxidation state: in a salt it's usually smaller, and in an alloy it also counts how the atoms share the space.", "Our own script averages the atoms' charges, and gives any maximum of the density on a bond between two like atoms of a non-metal or metalloid to those atoms.", "The remaining notes are on the crystal's structure and ground state.", "The gap of a halide in r²SCAN+rVV10 is typically 25 to 35% too narrow, by our tests."], "structure": {"cell": {"a": 7.722, "b": 8.71, "c": 13.273, "beta": 121.57}, "sites": [["Rb", "4e", 0.2985, 0.0952, 0.7531], ["La", "2a", 0, 0, 0], ["In", "2d", 0.5, 0, 0.5], ["Br", "4e", 0.1054, 0.0502, 0.2438], ["Br", "4e", 0.2266, 0.7084, 0.0676], ["Br", "4e", 0.3675, 0.1708, 0.053]], "relaxed_in": "r²SCAN+rVV10", "starting_structure": "a calculated one from the Alexandria database"}, "values": {"mean_charges_e": {"Rb": 0.86, "La": 2.0, "In": 0.75, "Br": -0.74}, "mean_basin_volumes_Å3": {"Rb": 29.4, "La": 21.6, "In": 31.1, "Br": 44.2}}, "ground_state": {"method": "r²SCAN+rVV10", "program": "our DFT code", "energy_above_hull_meV_per_atom": 63, "magnetic_order": "none"}, "run_times": {"this_property": ["Our DFT code, r²SCAN+rVV10 single point with Bader charges (20 atoms, 60 k-points): 14 s on 16 vCPUs (AMD EPYC)."]}}